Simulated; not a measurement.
{"formula": "Cs4FeO3", "space_group": "P-1", "property": "effective masses", "method": {"name": "r²SCAN+U+rVV10 without spin–orbit coupling or phonons, as the bare bands' conductivity masses, averaged over each edge's carriers at 300 K", "program": "The DFT code and BoltzTraP2 26.3.1"}, "notes": ["A carrier's mass is the harmonic mean over directions.", "The distance to the next band is the least at one k-point, among the states within 0.1 eV of the edge.", "The moments are held in their order, which a real crystal may have lost at 300 K. Another order, even of nearly the same energy, can halve or double a heavy mass.", "Values are capped at 50 mₑ. A heavier mass is only rough, and the interpolation's noise can make it far too light.", "These masses can depend strongly on the U, and with the same U two codes differed by a quarter in one of our tests. Real carriers in such a crystal may hop as small polarons, which are left out.", "The remaining notes are on the crystal's structure and ground state.", "In our tests on oxides, the gap in r²SCAN with a U missed measured ones by 0.5 eV on average, and was about as often too wide as too narrow.", "r²SCAN+U+rVV10 can choose the wrong magnetic order, or give one to a crystal that really has none."], "caution": "Some of these results are doubtful; see the notes after them.", "values": {"electron_mass_mₑ": 0.5, "electron_masses_by_direction_mₑ": {"at 11° from [110]": 0.45, "at 18° from [1−10]": 0.48, "at 19° from the normal to the ab plane": 0.61}, "electron_density_of_states_mass_mₑ": 0.49, "effective_density_of_conduction_states_at_300_K_per_cm3": 8.6e+18, "distance_to_the_next_conduction_band_of_its_spin_eV": 0.29, "hole_mass_mₑ": 31, "hole_masses_by_direction_mₑ": {"at 17° from [1−11]": 12, "at 11° from [11−1]": "over 50", "at 17° from [1−1−1]": "over 50"}, "hole_density_of_states_mass_mₑ": 15, "effective_density_of_valence_states_at_300_K_per_cm3": 1.5e+21, "distance_to_the_next_valence_band_of_its_spin_eV": 0.01}, "structure": {"cell": {"a": 7.01, "b": 7.041, "c": 9.848, "alpha": 80.99, "beta": 71.12, "gamma": 64.21}, "sites": [["Cs", "2i", 0.0193, 0.2579, 0.4069], ["Cs", "2i", 0.207, 0.2025, 0.0099], ["Cs", "2i", 0.2661, 0.6498, 0.1477], ["Cs", "2i", 0.4442, 0.2134, 0.6191], ["Fe", "2i", 0.3136, 0.7965, 0.7638], ["O", "2i", 0.1309, 0.0193, 0.6666], ["O", "2i", 0.2664, 0.551, 0.8271], ["O", "2i", 0.4471, 0.1769, 0.206]], "relaxed_in": "r²SCAN+U+rVV10 (U = 2.5 eV on Fe)", "starting_structure": "a calculated one from the Materials Project"}, "ground_state": {"method": "r²SCAN+U+rVV10", "program": "dft", "energy_above_hull_meV_per_atom": 0, "magnetic_order": "antiferromagnetic"}, "notes_on_the_results": {"notes": ["Holes: 12.1 mₑ at 17° from [1−11], 98 at 11° from [11−1] and 230 at 17° from [1−1−1], with a harmonic mean of 30.8. Their density-of-states mass, with all bands and valleys, is 15.2 mₑ. At the edge's own wavevector, the next band of its spin lies 0.10 eV lower. Among the states within 0.1 eV of the edge, that vertical distance falls to about 0.01 eV.", "HSE06 puts a band edge in another valley, so the masses may differ from these.", "The magnetic cell is twice as large as the crystal's primitive cell. That folds the bands, so the next band can be the same one, brought from another wavevector."], "on_the_method": {"known_error": "We have no test on magnets or on bands as narrow as its holes', whose masses depend strongly on the functional and the U, and whose real carriers often hop as small polarons."}}, "run_times": {"this_property": ["r²SCAN+U+rVV10 single point with band energies, 6 runs (32 atoms, 60 k-points, spin-polarised): from 48 s (bands at 1 k-point) to 4.3 min (bands at 320 k-points) on 16 vCPUs (AMD EPYC), summing to 18 min.", "BoltzTraP2, band interpolation and Boltzmann transport (32 atoms, 16 bands, 408 irreducible k-points): 4 s on 4 vCPUs (AMD EPYC).", "Together these used 4.7 vCPU-hours."]}}